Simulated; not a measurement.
{"formula": "C12H12N2O5S", "space_group": "P-1", "property": "electric field gradients and quadrupole couplings", "method": {"name": "r²SCAN+rVV10", "program": "dft", "known_error": "In our tests on 74 crystals, 83 quadrupole couplings of various elements lay typically 10% from the measured ones, and within 25% four times in five, though small ones can be far off."}, "notes": ["The gradients are for atoms at rest. Vzz is the tensor's principal value of largest size. A coupling is the size of eQVzz/h, for the isotope's tabulated quadrupole moment Q (Stone, IAEA, INDC(NDS)-0833, 2021). A site's number counts its element's sites in the structure's order.", "Our tests had no ²H, and no ¹⁴N in a molecule. Where water or a CH₃, NH₃ or NH₄ group turns, a measured coupling is an average, and can be far smaller."], "caution": "Some of these results are doubtful; see the notes after them.", "structure": {"cell": {"a": 5.556, "b": 10.484, "c": 10.557, "alpha": 89.35, "beta": 85.98, "gamma": 75.49}, "sites": [["C", "2i", 0.0986, 0.3356, 0.1181], ["C", "2i", 0.1031, 0.4901, 0.2848], ["C", "2i", 0.1081, 0.6397, 0.4421], ["C", "2i", 0.1185, 0.1235, 0.4299], ["C", "2i", 0.1199, 0.8007, 0.6013], ["C", "2i", 0.1351, 0.2838, 0.5857], ["C", "2i", 0.1431, 0.4385, 0.7441], ["C", "2i", 0.1458, 0.5934, 0.9073], ["C", "2i", 0.2206, 0.3756, 0.2122], ["C", "2i", 0.2309, 0.685, 0.5394], ["C", "2i", 0.246, 0.1649, 0.521], ["C", "2i", 0.2664, 0.4819, 0.8403], ["H", "2i", 0.1863, 0.25, 0.06], ["H", "2i", 0.1987, 0.0314, 0.3798], ["H", "2i", 0.2118, 0.8369, 0.6756], ["H", "2i", 0.2368, 0.6298, 0.9814], ["H", "2i", 0.2903, 1.0145, 0.8432], ["H", "2i", 0.3373, 0.0353, 0.1466], ["H", "2i", 0.4065, 0.3219, 0.2337], ["H", "2i", 0.426, 0.2711, 0.7001], ["H", "2i", 0.3898, 0.8833, 0.9156], ["H", "2i", 0.4123, 0.6248, 0.5613], ["H", "2i", 0.4284, 0.109, 0.5457], ["H", "2i", 0.4499, 0.4245, 0.8613], ["O", "2i", 0.0501, 0.1585, 0.8501], ["O", "2i", 0.1651, 0.0125, 0.1386], ["O", "2i", 0.3006, 0.8269, 0.2799], ["O", "2i", 0.3753, 0.7942, 0.0531], ["O", "2i", 0.4254, 0.9331, 0.84], ["N", "2i", 0.2207, 0.5296, 0.3777], ["N", "2i", 0.2507, 0.3286, 0.6765], ["S", "2i", 0.1988, 0.8616, 0.1553]], "relaxed_in": "r²SCAN+rVV10", "starting_structure": "a measured one from the Crystallography Open Database"}, "values": {"sites": {"C1": {"Vzz_1e21_V_per_m2": 3.72, "asymmetry": 0.2}, "C2": {"Vzz_1e21_V_per_m2": 2.39, "asymmetry": 0.86}, "C3": {"Vzz_1e21_V_per_m2": 2.49, "asymmetry": 0.81}, "C4": {"Vzz_1e21_V_per_m2": 4.11, "asymmetry": 0.16}, "C5": {"Vzz_1e21_V_per_m2": 3.52, "asymmetry": 0.21}, "C6": {"Vzz_1e21_V_per_m2": -2.93, "asymmetry": 0.73}, "C7": {"Vzz_1e21_V_per_m2": -2.92, "asymmetry": 0.66}, "C8": {"Vzz_1e21_V_per_m2": 4.02, "asymmetry": 0.15}, "C9": {"Vzz_1e21_V_per_m2": 2.89, "asymmetry": 0.43}, "C10": {"Vzz_1e21_V_per_m2": 3.11, "asymmetry": 0.41}, "C11": {"Vzz_1e21_V_per_m2": 2.31, "asymmetry": 0.57}, "C12": {"Vzz_1e21_V_per_m2": 2.48, "asymmetry": 0.54}, "H1": {"Vzz_1e21_V_per_m2": 2.81, "asymmetry": 0.05, "isotope": "2H", "quadrupole_coupling_size_MHz": 0.194, "highest_NQR_line_MHz": 0.148}, "H2": {"Vzz_1e21_V_per_m2": 2.74, "asymmetry": 0.06, "isotope": "2H", "quadrupole_coupling_size_MHz": 0.189, "highest_NQR_line_MHz": 0.145}, "H3": {"Vzz_1e21_V_per_m2": 2.73, "asymmetry": 0.06, "isotope": "2H", "quadrupole_coupling_size_MHz": 0.189, "highest_NQR_line_MHz": 0.144}, "H4": {"Vzz_1e21_V_per_m2": 2.77, "asymmetry": 0.05, "isotope": "2H", "quadrupole_coupling_size_MHz": 0.191, "highest_NQR_line_MHz": 0.146}, "H5": {"Vzz_1e21_V_per_m2": 3.3, "asymmetry": 0.11, "isotope": "2H", "quadrupole_coupling_size_MHz": 0.228, "highest_NQR_line_MHz": 0.177}, "H6": {"Vzz_1e21_V_per_m2": 1.45, "asymmetry": 0.3, "isotope": "2H", "quadrupole_coupling_size_MHz": 0.1, "highest_NQR_line_MHz": 0.083}, "H7": {"Vzz_1e21_V_per_m2": 2.88, "asymmetry": 0.06, "isotope": "2H", "quadrupole_coupling_size_MHz": 0.199, "highest_NQR_line_MHz": 0.152}, "H8": {"Vzz_1e21_V_per_m2": 2.03, "asymmetry": 0.21, "isotope": "2H", "quadrupole_coupling_size_MHz": 0.14, "highest_NQR_line_MHz": 0.113}, "H9": {"Vzz_1e21_V_per_m2": 3.25, "asymmetry": 0.12, "isotope": "2H", "quadrupole_coupling_size_MHz": 0.225, "highest_NQR_line_MHz": 0.176}, "H10": {"Vzz_1e21_V_per_m2": 2.68, "asymmetry": 0.06, "isotope": "2H", "quadrupole_coupling_size_MHz": 0.185, "highest_NQR_line_MHz": 0.142}, "H11": {"Vzz_1e21_V_per_m2": 2.86, "asymmetry": 0.08, "isotope": "2H", "quadrupole_coupling_size_MHz": 0.198, "highest_NQR_line_MHz": 0.152}, "H12": {"Vzz_1e21_V_per_m2": 2.84, "asymmetry": 0.09, "isotope": "2H", "quadrupole_coupling_size_MHz": 0.196, "highest_NQR_line_MHz": 0.152}, "O1": {"Vzz_1e21_V_per_m2": 12.9, "asymmetry": 0.2, "isotope": "17O", "quadrupole_coupling_size_MHz": 7.96, "highest_NQR_line_MHz": 2.37}, "O2": {"Vzz_1e21_V_per_m2": 14.1, "asymmetry": 0.78, "isotope": "17O", "quadrupole_coupling_size_MHz": 8.73, "highest_NQR_line_MHz": 2.4}, "O3": {"Vzz_1e21_V_per_m2": 13.1, "asymmetry": 0.07, "isotope": "17O", "quadrupole_coupling_size_MHz": 8.13, "highest_NQR_line_MHz": 2.44}, "O4": {"Vzz_1e21_V_per_m2": 12.9, "asymmetry": 0.17, "isotope": "17O", "quadrupole_coupling_size_MHz": 7.96, "highest_NQR_line_MHz": 2.37}, "O5": {"Vzz_1e21_V_per_m2": -11.9, "asymmetry": 0.82, "isotope": "17O", "quadrupole_coupling_size_MHz": 7.38, "highest_NQR_line_MHz": 2.01}, "N1": {"Vzz_1e21_V_per_m2": -10.3, "asymmetry": 0.45, "Vzz_axis": "at 59° to its shortest bond (to C)", "isotope": "14N", "quadrupole_coupling_size_MHz": 5.09, "highest_NQR_line_MHz": 4.39}, "N2": {"Vzz_1e21_V_per_m2": 2.34, "asymmetry": 0.11, "Vzz_axis": "at 89° to the line to its nearest atom, an H", "isotope": "14N", "quadrupole_coupling_size_MHz": 1.16, "highest_NQR_line_MHz": 0.899}, "S": {"Vzz_1e21_V_per_m2": 4.34, "asymmetry": 0.37, "isotope": "33S", "quadrupole_coupling_size_MHz": 7.28, "highest_NQR_line_MHz": 3.72}}}, "ground_state": {"method": "r²SCAN+rVV10", "program": "dft", "energy_above_hull_meV_per_atom": 194, "magnetic_order": "none"}, "notes_on_the_results": {"notes": ["By Löwdin's projections, N1's p orbital along the axis of Vzz holds 1.62 electrons, and the two across it 1.11 each on average; N2's p orbital along the axis of Vzz holds 1.19 electrons, and the two across it 1.36 each on average. These counts move charge from anions to cations, so they compare only between sites with like neighbours, and to about 0.03 electron. In our tests such counts followed large changes of a gradient, but not always those of about 10%.", "Where the asymmetry is near 1, Vzz's sign and axis say little.", "The remaining notes are on the crystal's structure and ground state.", "Its volume ends 5% smaller than in the measured structure from which it began. The calculation leaves out thermal and zero-point expansion.", "In our tests on crystals of molecules, so narrow a gap in r²SCAN+rVV10 was typically 25 to 40% narrower than HSE06's, which may itself be too narrow."]}, "run_times": {"this_property": ["r²SCAN+rVV10 single point with electric field gradients (64 atoms, 72 k-points): 27 s on 16 vCPUs (AMD EPYC).", "r²SCAN+rVV10 single point (64 atoms, 72 k-points): 29 s on 16 vCPUs (AMD EPYC).", "Together these used 15 vCPU-minutes."]}}